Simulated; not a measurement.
{"title": "On fluorinated β-Ga₂O₃(010), with 11.6 F per nm², one Ga atom takes 2 acac in exchange for the surface's halide", "sort": "ligand exchange", "process": "A model of a step in thermal atomic layer etching. Materials and reagents are varied systematically, so this pair needn't be a known or workable etch.", "surface": "fluorinated β-Ga₂O₃(010), with 11.6 F per nm². The reacting atom is one of the top Ga atoms, chosen for its bonds to F. It starts with 3 F and 2 O as neighbours, of which no F is terminal.", "notation": "Each energy is that of its equation's right side less the left, so it's negative where energy is released. What isn't in square brackets is a gas. acac is acetylacetonate.", "series": [{"series": "On fluorides and fluorinated surfaces, a metal atom takes 2 acac in exchange for the surface's halide", "what_changes": "the surface", "here": "fluorinated β-Ga₂O₃(010), with 11.6 F per nm²"}, {"series": "On fluorinated β-Ga₂O₃(010), with 11.6 F per nm², one Ga atom takes 2 of an anionic ligand in exchange for the surface's halide", "what_changes": "the ligand", "here": "acac"}, {"series": "On fluorinated β-Ga₂O₃(010), with 11.6 F per nm², one Ga atom takes one acac after another", "what_changes": "their number", "here": 2}], "method": {"slab": "The slab was cut from the bulk crystal, with 6 planes, of which the lowest 2 are held. Some of the top layer's O were each exchanged for two F, at places that were sought with the learned potential PET-MAD and ranked in r²SCAN+rVV10. Its back has the same ending, which is held too. For this record DFT relaxed all but the 48 held atoms of the slab's 136 (Ga₄₈O₅₆F₃₂), in a periodic cell of 11.59 by 12.21 Å at 104° (1.37 nm²) that is 30 Å high.", "dft": "Plane-wave PAW DFT in our DFT code, with a cutoff of 570 eV (around which the plane waves fade out), the Γ point alone, Gaussian smearing of 0.02 eV and a dipole correction. Each gas is one molecule in a box, at the same cutoff. Structures were converged on r²SCAN+rVV10's own forces, to 0.03 eV/Å unless a doubt says otherwise, by our optimiser, in which a learned potential only chooses the next point. Each energy is then a single point with a search for lower electronic states, magnetic ones included. The values in HSE06-D3(BJ), rev-vdW-DF2, RPBE and ωB97M-V are such single points on r²SCAN+rVV10's structures, and not those methods' own minima or saddles. RPBE has no dispersion term, so can put a state that dispersion binds, as it does a large adsorbed molecule, far too high.", "search": "Each changed surface was searched with the potential PET-MAD-S 1.6, learned from r²SCAN without spin, with D3(BJ) added, in 144 to 624 relaxations from random starts, short hot dynamics, ligands placed anew and hops of anions. Only forms in which every ligand is whole and bonded to the reacting atom, and no other metal atom has moved by over 1.6 Å, were counted. Those counts include a deeper search, from new starts and with more moves of anions, for the surface with 2 acac on its Ga atom and 2 F fewer and the surface without its Ga atom and 3 F. The vacancy was also searched without the limit on moves. Molecules' shapes and spins were searched with the learned potential OrbMol-v2. DFT relaxed the lowest one or few of each, and its own lowest is given. A lower form may exist."}, "known_errors": ["This sort missed our check against the temperatures at which chlorosilanes and TiCl₄ begin to etch fluoride powders, which tests only an order. Over 17 cases, the energy of an atom's whole removal from one flat face in r²SCAN+rVV10 put 28 of 38 like pairs (74%) in the measured order, where the mark was 75% and chance gives 50%. Those cases rest on seven slabs, and no other ligand or sort of surface was tested.", "A search with twice the effort and another seed led DFT to a form of one of the changed surfaces over 0.1 eV lower in 11 of 46 repeated cases (by up to 1.33 eV). Those repeats were made without any deeper search. On halides, slabs with 1.5 to 2.1 times the atoms changed 12 cases' energies by 0.076 eV on average (2.1% of their mean size), and by at most 0.22. VASP, on the same structures and where it found the same total moments, changed 26 cases' energies by 0.035 eV on average (1.3% of their mean size), and by at most 0.18. A finer k-mesh changed 24 cases' energies by 0.007 eV on average (0.2% of their mean size), and by at most 0.08.", "With two or more ligands on the atom, one search alone can miss a far lower form. ", "Molecules and crystals passed our check of the changes between like cases, against measured or tabulated enthalpies, which include the vibrations that these energies lack. r²SCAN+rVV10's mean errors, with their shares of the enthalpies' mean size, were 0.17 eV (5%) for 19 sublimations of halides, 0.10 eV (9%) for 13 gaseous dimers and adducts, 0.31 eV (33%) for 9 gas reactions that each exchange two to four F for Cl (half of it from InF₃ alone) and 0.33 eV (35%) for 4 reactions that form gaseous acetylacetonates. In the first two groups its values mostly lie above the enthalpies. On r²SCAN+rVV10's structures the four shares were 4, 8, 50 and 52% in HSE06-D3(BJ); 11, 10, 39 and 46% in rev-vdW-DF2; 43, 42, 41 and 53% in RPBE; 4, 5, 35 and 24% in ωB97M-V.", "Energies are electronic ones, extrapolated to no smearing, with no zero-point, thermal or entropy terms and no spin–orbit coupling. They hold for this slab and coverage, and the slab's size wasn't varied for this case.", "These are differences between minima. No barrier was calculated, nor any decomposition of the ligands, and each gas is the one written molecule, though some would condense or form larger ones."], "values": [{"quantity": "energy to take up the last ligand from its acid", "definition": "[the surface with 1 acac on its Ga atom and 1 F fewer] + Hacac → [the surface with 2 acac on its Ga atom and 2 F fewer] + HF", "eV": {"r²SCAN+rVV10": -0.25, "HSE06-D3(BJ)": -0.2, "rev-vdW-DF2": -0.05, "RPBE": 1.12, "ωB97M-V": -0.36}, "agreement": "The 4 methods with dispersion agree on the sign, and span 0.31 eV, or 124% of r²SCAN+rVV10's value. RPBE, without dispersion, has the opposite sign to r²SCAN+rVV10."}, {"quantity": "energy for the atom to leave with its ligands", "definition": "[the surface with 2 acac on its Ga atom and 2 F fewer] → [the surface without its Ga atom and 3 F] + GaF(acac)₂", "eV": {"r²SCAN+rVV10": 5.15, "HSE06-D3(BJ)": 4.57, "rev-vdW-DF2": 4.07, "RPBE": 0.75, "ωB97M-V": 5.21}, "agreement": "The 4 methods with dispersion agree on the sign, and span 1.14 eV, or 22% of r²SCAN+rVV10's value. RPBE, without dispersion, has the same sign as r²SCAN+rVV10."}, {"quantity": "energy for the atom to leave as its plain halide", "definition": "[the starting surface] → [the surface without its Ga atom and 3 F] + GaF₃", "eV": {"r²SCAN+rVV10": 4.97, "HSE06-D3(BJ)": 4.35, "rev-vdW-DF2": 3.98, "RPBE": 2.21, "ωB97M-V": 4.9}, "agreement": "The 4 methods with dispersion agree on the sign, and span 0.99 eV, or 20% of r²SCAN+rVV10's value. RPBE, without dispersion, has the same sign as r²SCAN+rVV10."}, {"quantity": "energy of the whole removal from this site", "definition": "[the starting surface] + 2 Hacac → [the surface without its Ga atom and 3 F] + GaF(acac)₂ + 2 HF", "eV": {"r²SCAN+rVV10": 3.84, "HSE06-D3(BJ)": 3.29, "rev-vdW-DF2": 3.14, "RPBE": 1.76, "ωB97M-V": 3.72}, "agreement": "The 4 methods with dispersion agree on the sign, and span 0.70 eV, or 18% of r²SCAN+rVV10's value. RPBE, without dispersion, has the same sign as r²SCAN+rVV10."}, {"quantity": "energy of the vacancy's healing", "definition": "[the surface without its Ga atom and 3 F] → [the surface without its Ga atom and 3 F, with its other metal atoms free to change sites]", "eV": {"r²SCAN+rVV10": -1.22, "HSE06-D3(BJ)": -1.05, "rev-vdW-DF2": -0.94, "RPBE": -0.64, "ωB97M-V": -1.12}, "agreement": "The 4 methods with dispersion agree on the sign, and span 0.28 eV, or 23% of r²SCAN+rVV10's value. RPBE, without dispersion, has the same sign as r²SCAN+rVV10."}, {"quantity": "energy to take up the last ligand from another reagent", "definition": "[the surface with 1 acac on its Ga atom and 1 F fewer] + Sn(acac)₂ → [the surface with 2 acac on its Ga atom and 2 F fewer] + SnF(acac)", "eV": {"r²SCAN+rVV10": -0.48, "HSE06-D3(BJ)": -0.43, "rev-vdW-DF2": -0.32, "RPBE": 0.55, "ωB97M-V": -0.51}, "agreement": "The 4 methods with dispersion agree on the sign, and span 0.19 eV, or 40% of r²SCAN+rVV10's value. RPBE, without dispersion, has the opposite sign to r²SCAN+rVV10."}, {"quantity": "energy of the whole removal from this site by that reagent", "definition": "[the starting surface] + 2 Sn(acac)₂ → [the surface without its Ga atom and 3 F] + GaF(acac)₂ + 2 SnF(acac)", "eV": {"r²SCAN+rVV10": 3.39, "HSE06-D3(BJ)": 2.83, "rev-vdW-DF2": 2.62, "RPBE": 0.63, "ωB97M-V": 3.43}, "agreement": "The 4 methods with dispersion agree on the sign, and span 0.81 eV, or 24% of r²SCAN+rVV10's value. RPBE, without dispersion, has the same sign as r²SCAN+rVV10."}], "notes": ["In the search for the surface with 2 acac on its Ga atom and 2 F fewer, the learned potential met a form 0.83 eV below its own lowest, in which a ligand was no longer bonded to the reacting atom, and which DFT didn't calculate. That form was passed over, so the state may be metastable.", "The energies of leaving and removal are to the vacancy at the atom's own site. Adding the energy of healing gives them once its neighbours have moved."], "states": {"about": "All of these are r²SCAN+rVV10's, unless a key names another method. An atom's number is its place in the cell, and a bonded neighbour is any atom within about 1.3 times the sum of the covalent radii. A slab's gap and edges are those of the whole thin slab at its k-points, surface states and underside included, so they aren't the material's own. Where a molecule has no bound empty level, its LUMO is a state of its box. The dipole is the whole cell's, and is positive where its positive end is on top. Numbers differ from state to state. Positions are those of the reacting atom, its ligands and their bonded neighbours, or of the atoms around a vacancy, with the vacuum along +z.", "each": [{"state": "the starting surface", "formula": "Ga₄₈O₅₆F₃₂", "bonded_neighbours_Å": {"Ga125": "O102 1.85, O116 1.87, F109 1.93, F131 1.94, F129 1.98"}, "bonds_that_tie_it_to_the_surface_Å": {"Ga125": [1.85, 1.87, 1.93, 1.94, 1.98]}, "bader_charges_e": {"Ga125": 2.11}, "gap_eV": {"r²SCAN+rVV10": 3.34, "HSE06-D3(BJ)": 4.58}, "band_edges_from_the_vacuum_eV": {"r²SCAN+rVV10": {"highest_filled": -8.92, "lowest_empty": -5.59}, "HSE06-D3(BJ)": {"highest_filled": -9.83, "lowest_empty": -5.24}}, "dipole_e_Å": 0.0, "positions_Å": "O102 4.33 -0.01 13.62; F109 5.69 2.14 14.81; O116 2.88 2.11 14.84; Ga125 4.26 0.91 15.23; F129 5.79 0.00 16.08; F131 2.89 0.00 16.27"}, {"state": "the surface with 1 acac on its Ga atom and 1 F fewer", "formula": "Ga₄₈C₅H₇O₅₈F₃₁", "other_starts_relaxed_by_dft_lie_higher_by_eV": [0.0, 0.03, 0.15], "bonded_neighbours_Å": {"Ga124": "O142 1.88, O115 1.89, O102 1.90, O136 2.13, F109 1.96, F128 2.21"}, "bonds_that_tie_it_to_the_surface_Å": {"Ga124": [1.89, 1.9, 1.96, 2.21]}, "ligands'_bonds_to_metal_atoms_Å": ["acac: O136–Ga124 2.13, O136–Ga126 1.95, O142–Ga124 1.88"], "rise_from_its_starting_place_Å": 0.15, "bader_charges_e": {"Ga124": 2.09, "O136": -1.25, "O142": -1.21, "sum over the ligands": -0.53}, "gap_eV": {"r²SCAN+rVV10": 2.8, "HSE06-D3(BJ)": 3.68}, "dipole_e_Å": 1.02}, {"state": "the surface with 2 acac on its Ga atom and 2 F fewer", "formula": "Ga₄₈C₁₀H₁₄O₆₀F₃₀", "other_starts_relaxed_by_dft_lie_higher_by_eV": [0.0, 0.03, 0.28], "bonded_neighbours_Å": {"Ga125": "O116 1.90, O102 1.92, O155 1.97, O135 2.03, F109 1.97, F129 2.09"}, "bonds_that_tie_it_to_the_surface_Å": {"Ga125": [1.9, 1.92, 1.97, 2.09]}, "ligands'_bonds_to_metal_atoms_Å": ["acac: O135–Ga125 2.03, O135–Ga127 2.21, O141–Ga127 1.90", "acac: O149–Ga118 1.86, O155–Ga125 1.97"], "rise_from_its_starting_place_Å": 0.13, "bader_charges_e": {"Ga125": 2.1, "O135": -1.24, "O141": -1.22, "O149": -1.21, "O155": -1.26, "sum over the ligands": -1.17}, "gap_eV": {"r²SCAN+rVV10": 2.54, "HSE06-D3(BJ)": 3.4}, "band_edges_from_the_vacuum_eV": {"r²SCAN+rVV10": {"highest_filled": -6.05, "lowest_empty": -3.5}, "HSE06-D3(BJ)": {"highest_filled": -6.54, "lowest_empty": -3.14}}, "dipole_e_Å": 1.51, "positions_Å": "O102 4.35 0.08 13.73; F109 5.81 2.16 14.66; O116 2.75 2.06 14.83; Ga118 2.93 3.90 14.94; Ga125 4.30 1.10 15.36; Ga127 1.51 -1.01 15.37; F129 5.96 0.05 16.09; O135 3.07 0.00 16.55; C136 3.30 -0.32 17.80; C137 4.31 0.47 18.57; C138 2.65 -1.32 18.49; C139 1.61 -2.14 18.03; C140 1.07 -3.22 18.90; O141 1.06 -2.03 16.90; H142 4.49 0.03 19.54; H143 3.93 1.49 18.70; H144 5.26 0.54 18.03; H145 2.97 -1.48 19.51; H146 1.45 -3.18 19.92; H147 1.36 -4.18 18.45; H148 -0.02 -3.18 18.90; O149 2.43 4.39 16.66; C150 3.22 5.01 17.48; C151 2.60 6.17 18.18; C152 4.55 4.65 17.71; C153 5.11 3.45 17.26; C154 6.52 3.08 17.61; O155 4.38 2.63 16.60; H156 1.62 5.88 18.55; H157 2.43 6.96 17.44; H158 3.23 6.55 18.98; H159 5.16 5.31 18.30; H160 7.16 3.96 17.67; H161 6.93 2.37 16.90; H162 6.53 2.61 18.60"}, {"state": "Hacac", "formula": "C₅H₈O₂", "bonded_neighbours_Å": {"H1": "O8 1.03"}, "bader_charges_e": {"H1": 0.65, "O8": -1.2}}, {"state": "HF", "formula": "HF", "bonded_neighbours_Å": {"H1": "F2 0.92"}, "bader_charges_e": {"H1": 0.72, "F2": -0.72}}, {"state": "the surface without its Ga atom and 3 F", "formula": "Ga₄₇O₅₆F₂₉", "other_starts_relaxed_by_dft_lie_higher_by_eV": [0.31], "bonded_neighbours_Å": {"Ga125": "F129 1.74, O103 1.90, O102 1.94, O115 1.96, O113 2.07", "O115": "Ga117 1.78, Ga99 1.89, Ga125 1.96", "O102": "Ga81 1.84, Ga98 1.87, Ga125 1.94", "Ga117": "F131 1.72, F110 1.94, O115 1.78, O90 1.88", "F129": "Ga125 1.74", "F127": "Ga124 1.72", "Ga97": "O112 1.91, O101 1.92, O85 1.93, O105 2.07, O73 2.13, F110 1.94", "Ga124": "F127 1.72, F109 1.87, O114 1.83, O101 1.87"}, "gap_eV": {"r²SCAN+rVV10": 3.19, "HSE06-D3(BJ)": 4.46}, "dipole_e_Å": -0.48, "positions_Å": "Ga97 4.27 13.74 13.60; O102 1.35 11.76 13.66; O115 -0.17 13.72 14.86; Ga117 1.11 14.94 15.05; Ga124 4.48 10.82 15.21; Ga125 -0.06 11.77 14.98; F127 4.19 11.77 16.62; F129 -0.16 11.69 16.72"}, {"state": "GaF(acac)₂", "formula": "GaC₁₀H₁₄O₄F", "bonded_neighbours_Å": {"Ga1": "F2 1.76, O17 1.90, O3 1.90, O9 1.96, O23 1.96"}, "bader_charges_e": {"Ga1": 2.07, "F2": -0.76, "O3": -1.24, "O9": -1.23, "O17": -1.24, "O23": -1.23}, "homo_lumo_gap_eV": {"r²SCAN+rVV10": 3.82, "HSE06-D3(BJ)": 4.66}, "positions_Å": "Ga1 10.87 10.26 9.86; F2 11.36 9.17 8.55; O3 12.23 11.19 10.81; C4 12.86 12.24 10.42; C5 14.02 12.62 11.29; C6 12.53 13.01 9.31; C7 11.41 12.76 8.50; C8 11.10 13.67 7.35; O9 10.61 11.79 8.66; H10 14.72 11.78 11.32; H11 13.66 12.77 12.31; H12 14.52 13.51 10.94; H13 13.14 13.87 9.09; H14 11.80 14.50 7.27; H15 10.08 14.05 7.47; H16 11.11 13.09 6.43; O17 9.02 10.43 10.23; C18 8.28 9.61 10.89; C19 6.82 9.91 10.83; C20 8.75 8.52 11.62; C21 10.11 8.23 11.78; C22 10.54 7.07 12.63; O23 11.06 8.89 11.25; H24 6.64 10.92 11.20; H25 6.22 9.20 11.40; H26 6.49 9.89 9.78; H27 8.03 7.90 12.12; H28 11.22 7.43 13.40; H29 11.09 6.37 12.01; H30 9.69 6.56 13.09"}, {"state": "GaF₃", "formula": "GaF₃", "bonded_neighbours_Å": {"Ga1": "F4 1.72, F2 1.72, F3 1.72"}, "bader_charges_e": {"Ga1": 2.07, "F4": -0.69}}, {"state": "the surface without its Ga atom and 3 F, with its other metal atoms free to change sites", "formula": "Ga₄₇O₅₆F₂₉", "other_starts_relaxed_by_dft_lie_higher_by_eV": [0.27, 0.5], "bonded_neighbours_Å": {"Ga124": "O112 1.88, O114 1.89, O102 1.91, O103 1.95, F127 1.94", "O114": "Ga116 1.81, Ga124 1.89, Ga99 1.94", "O102": "Ga81 1.82, Ga98 1.89, Ga124 1.91", "Ga116": "F130 1.72, F126 1.92, O114 1.81, O90 1.85", "F127": "Ga125 1.87, Ga124 1.94", "Ga97": "O85 1.89, O111 1.89, O101 1.93, O105 2.02, O73 2.20, F126 1.94", "Ga98": "O86 1.87, O112 1.88, O102 1.89, O107 1.96, O74 1.98", "Ga125": "F128 1.86, F127 1.87, F110 1.90, F109 1.90, O103 2.02, O104 2.03"}, "gap_eV": {"r²SCAN+rVV10": 3.37, "HSE06-D3(BJ)": 4.61}, "dipole_e_Å": -0.31}, {"state": "Sn(acac)₂", "formula": "SnC₁₀H₁₄O₄", "bonded_neighbours_Å": {"Sn1": "O8 2.15, O22 2.15, O2 2.26, O16 2.26"}, "bader_charges_e": {"Sn1": 1.45, "O22": -1.25}}, {"state": "SnF(acac)", "formula": "SnC₅H₇O₂F", "bonded_neighbours_Å": {"Sn1": "F2 1.96, O9 2.13, O3 2.13"}, "bader_charges_e": {"Sn1": 1.44, "F2": -0.76, "O9": -1.25}}]}, "run_times": ["r²SCAN+rVV10 relaxation in our DFT code, with the learned potential PET-MAD choosing the steps, 15 runs (132 to 162 atoms): 33 to 261 s each on 16 vCPUs (AMD EPYC).", "r²SCAN+rVV10 single point in our DFT code, with a search for lower electronic states, 15 runs (132 to 162 atoms): 56 to 146 s each on 16 vCPUs (AMD EPYC).", "search for low forms with the learned potential PET-MAD and D3(BJ), 5 runs (132 to 162 atoms): 1,573 to 4,571 s each on 16 vCPUs (AMD EPYC, Intel Xeon).", "search for low forms with the learned potential PET-MAD and D3(BJ), 3 runs (132 to 136 atoms): 1,759 to 1,982 s each on 32 vCPUs (AMD EPYC, Intel Xeon).", "rev-vdW-DF2 single point in our DFT code, with a search for lower electronic states, 5 runs (132 to 162 atoms): 44 to 99 s each on 16 vCPUs (AMD EPYC).", "RPBE single point in our DFT code, with a search for lower electronic states, 5 runs (132 to 162 atoms): 32 to 68 s each on 16 vCPUs (AMD EPYC).", "HSE06-D3(BJ) single point in our DFT code, with a search for lower electronic states, 5 runs (132 to 162 atoms): 14 to 20 s each on one H200.", "ωB97M-V single point in our DFT code, with a search for lower electronic states, 4 runs (132 to 149 atoms): 28 to 46 s each on one H200.", "ωB97M-V single point in our DFT code, with a search for lower electronic states (162 atoms): 47 s on one H100.", "search for a molecule's low forms with the learned potential OrbMol-v2, 6 runs (2 to 30 atoms): 16 to 932 s each on 8 vCPUs (AMD EPYC).", "r²SCAN+rVV10 relaxation of a molecule in our DFT code, with the learned potential OrbMol-v2 choosing the steps, 6 runs (2 to 30 atoms): 12 to 823 s each on 16 vCPUs (AMD EPYC).", "r²SCAN+rVV10 single point of a molecule in our DFT code, with a search for lower electronic states, 4 runs (2 to 16 atoms): 29 to 53 s each on 8 vCPUs (AMD EPYC).", "rev-vdW-DF2 single point of a molecule in our DFT code, with a search for lower electronic states, 4 runs (2 to 16 atoms): 18 to 34 s each on 8 vCPUs (AMD EPYC).", "RPBE single point of a molecule in our DFT code, with a search for lower electronic states, 4 runs (2 to 16 atoms): 9 to 20 s each on 8 vCPUs (AMD EPYC).", "HSE06-D3(BJ) single point of a molecule in our DFT code, with a search for lower electronic states, 3 runs (15 to 29 atoms): 13 to 19 s each on one H200.", "ωB97M-V single point of a molecule in our DFT code, with a search for lower electronic states, 4 runs (15 to 30 atoms): 21 to 30 s each on one H200.", "HSE06-D3(BJ) single point of a molecule in our DFT code, with a search for lower electronic states, 2 runs (2 to 4 atoms): 19 to 23 s each on 8 vCPUs (AMD EPYC).", "ωB97M-V single point of a molecule in our DFT code, with a search for lower electronic states, 2 runs (2 to 4 atoms): 61 to 66 s each on 8 vCPUs (AMD EPYC).", "r²SCAN+rVV10 single point of a molecule in our DFT code, with a search for lower electronic states, 2 runs (29 to 30 atoms): 47 to 94 s each on 16 vCPUs (AMD EPYC).", "rev-vdW-DF2 single point of a molecule in our DFT code, with a search for lower electronic states, 2 runs (29 to 30 atoms): 32 to 40 s each on 16 vCPUs (AMD EPYC).", "RPBE single point of a molecule in our DFT code, with a search for lower electronic states, 2 runs (29 to 30 atoms): 17 to 24 s each on 16 vCPUs (AMD EPYC).", "HSE06-D3(BJ) single point of a molecule in our DFT code, with a search for lower electronic states (30 atoms): 14 s on one H100."]}